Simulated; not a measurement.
{"formula": "Rb2KGaF6", "space_group": "Fm-3m", "property": "orbital make-up of the electronic states", "method": {"name": "r²SCAN, with Löwdin's projections of the states", "program": "our DFT code", "known_error": "In our tests on 61 crystals, our DFT code and VASP agreed within 0.05 eV on a centre and 1 point on a share nine times in ten, but another choice of orbitals often changes a share by 10 to 60% of itself, and typically moves a centre by 0.1 eV, or by 0.3 for an early metal's d and 0.7 for a metal's p."}, "notes": ["Our DFT code projects the states on free atoms' orbitals, made orthogonal by Löwdin's method, and our own script averages over energy, so counts and shares are approximate.", "A shell's centre is the mean energy of the middle 80% of its filled states, over all its element's atoms, and its marks are the means around their 10% and 90% points. Its count includes its share of the bonds, so a formally empty shell has one too.", "What a shell has below the lowest energy that is counted, as in the 2s bands of N, O and F, is left out, so its count can be short.", "Energies are from the valence-band top, and states are counted down to −12 eV, or −17 for Rb 4p, K 3p and Ga 4s. A shell may have gaps between its marks, so its centre is a mean and needn't be a level. Weight in a distant band can pull a mark far out, and the centre too.", "The shares of the highest filled and the lowest empty state are means over any states that are degenerate with them. Those within 0.3 eV can differ, since a flatter band nearby can outweigh that state.", "These states are calculated without spin–orbit coupling, which would split Rb 4p.", "The remaining notes are on the crystal's structure and ground state.", "The gap of a halide in r²SCAN is typically 25 to 35% too narrow, by our tests."], "caution": "Some of these results are doubtful; see the notes after them.", "structure": {"cell": {"a": 8.79}, "sites": [["Rb", "8c", 0.25, 0.25, 0.25], ["K", "4a", 0, 0, 0], ["Ga", "4b", 0.5, 0.5, 0.5], ["F", "24e", 0.2843, 0, 0]], "relaxed_in": "r²SCAN", "starting_structure": "a calculated one from the Materials Project"}, "values": {"filled_shells": {"Rb 4p": {"electrons_per_atom": 6.0, "centre_eV": -7.02, "lower_mark_eV": -7.1, "upper_mark_eV": -6.9}, "K 3p": {"electrons_per_atom": 6.0, "centre_eV": -9.03, "lower_mark_eV": -9.1, "upper_mark_eV": -8.8}, "Ga 4s": {"electrons_per_atom": 0.4, "centre_eV": -4.15, "lower_mark_eV": -4.2, "upper_mark_eV": -4.1}, "Ga 4p": {"electrons_per_atom": 0.6, "centre_eV": -2.32, "lower_mark_eV": -4.0, "upper_mark_eV": -2.0}, "F 2p": {"electrons_per_atom": 5.7, "centre_eV": -0.9, "lower_mark_eV": -2.7, "upper_mark_eV": -0.1}}, "shares_within_0.3_eV_of_the_valence_band_top_percent": {"F 2p": 99, "the rest": 1}, "shares_within_0.3_eV_of_the_conduction_band_bottom_percent": {"Ga 4s": 8, "F 2p": 4, "the rest": 87}, "shares_of_the_highest_filled_state_percent": {"F 2p": 100}, "shares_of_the_lowest_empty_state_percent": {"Ga 4s": 7, "F 2p": 3, "the rest": 90}}, "ground_state": {"method": "r²SCAN", "program": "our DFT code", "energy_above_hull_meV_per_atom": 0, "magnetic_order": "none"}, "notes_on_the_results": {"notes": ["The highest energy at which Rb 4p holds most of the states is −6.87 eV, and the next band begins 2.50 eV above that. The highest energy at which K 3p holds most of the states is −8.97 eV, and the next band begins 1.80 eV above that.", "The rest of the states lies in shells that aren't named, such as most elements' outer s, or in no orbital, as between the atoms. At the conduction-band bottom it is so large that the named shells are a poor description. Most metals' empty p shells aren't projected on, so their neighbours' counts and shares take in part of that weight."]}, "run_times": {"this_property": ["Our DFT code, r²SCAN single point with density of states (10 atoms, 5×5×5 k-mesh, 11×11×11 k-mesh for the density of states): 5 s on 16 vCPUs (AMD EPYC)."]}}